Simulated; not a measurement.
{"formula": "Ti5Ir4Pt", "space_group": "P4/mmm", "property": "Bader charges", "method": {"name": "r²SCAN, with Bader's analysis of the density", "program": "our DFT code", "known_error": "In our tests on over 100 crystals, our DFT code's and VASP's mean charges of an element differed by 0.01 e in the median, and by about 0.3 e at most, in perchlorates, where our DFT code's match a calculation with all the electrons."}, "notes": ["Sites are numbered by element in the order of the structure's list, and are given only where an element's atoms differ by 0.05 e or more.", "A Bader charge is not an oxidation state: in a salt it's usually smaller, and in an alloy it also counts how the atoms share the space.", "Our own script averages the atoms' charges, and gives any maximum of the density on a bond between two like atoms of a non-metal or metalloid to those atoms.", "Electrons between the atoms, as in an electride, count as an atom's unless the density has a maximum there.", "The values leave out spin–orbit coupling.", "The remaining notes are on the crystal's structure and ground state.", "r²SCAN can give a metal moments that are too large, or that the real one lacks, and can choose the wrong order."], "caution": "The crystal's structure or ground state is in some doubt; see the notes after the results.", "values": {"mean_charges_e": {"Ti": 1.51, "Ir": -1.54, "Pt": -1.37}, "charges_of_unlike_sites_e": {"Ti1": 1.52, "Ti2": 1.54, "Ti3": 1.47}, "mean_basin_volumes_Å3": {"Ti": 9.1, "Ir": 20.7, "Pt": 21.6}}, "structure": {"cell": {"a": 2.904, "c": 17.797}, "sites": [["Ti", "1a", 0, 0, 0], ["Ti", "2g", 0, 0, 0.1969], ["Ti", "2g", 0, 0, 0.3931], ["Ir", "2h", 0.5, 0.5, 0.1013], ["Ir", "2h", 0.5, 0.5, 0.2928], ["Pt", "1d", 0.5, 0.5, 0.5]], "relaxed_in": "r²SCAN", "starting_structure": "a calculated one from the Alexandria database"}, "ground_state": {"method": "r²SCAN", "program": "our DFT code", "energy_above_hull_meV_per_atom": 27, "magnetic_order": "antiferromagnetic", "kind_of_order_is_decided_in_this_method": false}, "notes_on_the_results": {"notes": ["The remaining notes are on the crystal's structure and ground state.", "The magnetic order is undecided, since the lowest states are too close to rank with confidence."]}, "run_times": {"this_property": ["Our DFT code, r²SCAN single point with Bader charges (20 atoms, 288 k-points, spin-polarised): 51 s on 16 vCPUs (AMD EPYC)."]}}